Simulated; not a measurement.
{"formula": "Zr2Au2In", "space_group": "P4/mbm", "property": "surface energy and work function", "of": {"face": "(1 0 0)", "terminations": ["In, with Au at 0.97 Å beneath it as cut", "Au, with Zr at 0.31 Å beneath it as cut"]}, "method": {"name": "r²SCAN on a slab", "program": "dft", "known_error": "In our r²SCAN tests, work functions were 0.2 eV too low on average and up to 0.7 (37 faces of 16 crystals), and five elements' mean surface energies within 21% of measurement; compounds' are untested."}, "notes": ["The surface stress is rough: in our test on one face of a metal, it went from 0.8 to 1.9 N/m with the mesh and the thickness.", "The slab's two sides differ, so its energy and stress are their means, and any pair of numbers is in the order of the terminations.", "The slab is bare and stoichiometric. A learned potential (PET-OMat) chose its cut and starting positions, from which r²SCAN relaxed it, with its middle held. A reconstruction may have been missed, and no other thickness was tried.", "The values leave out spin–orbit coupling.", "The remaining notes are on the crystal's structure and ground state.", "A real form can lie above another if it is made at high pressure or temperature. DFT can also misrank two forms, as r²SCAN puts rutile above anatase, and hcp Co above bcc."], "structure": {"cell": {"a": 7.482, "c": 3.681}, "sites": [["Zr", "4g", 0.1715, 0.6715, 0], ["Au", "4h", 0.3704, 0.8704, 0.5], ["In", "2b", 0, 0, 0.5]], "relaxed_in": "r²SCAN", "starting_structure": "a calculated one from the Materials Project", "slab": {"atoms": 20, "thickness_A": 15.0, "surface_cell": {"a": 3.68, "b": 7.48, "gamma": 90.0}}}, "values": {"mean_surface_energy_J_per_m2": 1.53, "work_function_eV": [4.61, 4.37], "mean_tensile_surface_stress_averaged_over_directions_N_per_m": 3.0, "outer_atoms_move_out_from_slab_middle_A": [{"In": -0.12}, {"Au": 0.21}]}, "ground_state": {"method": "r²SCAN", "program": "dft", "energy_above_hull_meV_per_atom": 45, "magnetic_order": "none"}, "notes_on_the_results": {"notes": ["The cut breaks 14.5 Zr–Au (2.93 Å), 14.5 Zr–In (3.33 Å), 7.3 Au–In (2.94 Å), 3.6 Au–Au (2.74 Å) and 3.6 Zr–Zr (3.63 Å) bonds per nm², for the two new faces together.", "Another cut of this face gives 1.53 J/m².", "The remaining notes are on the crystal's structure and ground state.", "The crystal lies 45 meV per atom above another structure of this formula, one from the Materials Project in space group P4_2/mnm."]}, "run_times": {"this_property": ["The learned potential PET-OMat, first guess at the structure, which DFT may not use (10 atoms): 8 s on 4 vCPUs (AMD EPYC).", "The learned potential PET-OMat, screening and relaxations of candidate slabs, 3 runs (at most 112 atoms): from 50 s (1 face) to 4.5 min (10 faces) on 16 vCPUs, summing to 6.5 min.", "r²SCAN relaxation in a fixed cell, 6 runs (cell with vacuum): from 35 s (20 atoms, 50 k-points, 5 steps) to 2.4 min (60 atoms, 20 k-points, 7 steps) on 16 vCPUs, summing to 7.4 min.", "r²SCAN single point, 11 runs: from 20 s (10 atoms, 1,080 k-points) to 2.1 min (60 atoms, 48 k-points, cell with vacuum) on 16 vCPUs (AMD EPYC), summing to 9.8 min.", "Together these used 6.3 vCPU-hours.", "These runs were for 6 cuts of its faces together."]}}